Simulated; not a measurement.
{"formula": "Sc5NbZn4", "space_group": "P4/mmm", "property": "orbital make-up of the electronic states", "method": {"name": "r²SCAN, with Löwdin's projections of the states", "program": "our DFT code", "known_error": "In our tests on 61 crystals, our DFT code and VASP agreed within 0.05 eV on a centre and 1 point on a share nine times in ten, but another choice of orbitals often changes a share by 10 to 60% of itself, and typically moves a centre by 0.1 eV, or by 0.3 for an early metal's d and 0.7 for a metal's p."}, "notes": ["Our DFT code projects the states on free atoms' orbitals, made orthogonal by Löwdin's method, and our own script averages over energy, so counts and shares are approximate.", "A shell's centre is the mean energy of the middle 80% of its filled states, over all its element's atoms, and its marks are the means around their 10% and 90% points. Its count includes its share of the bonds, so a formally empty shell has one too.", "In our tests against measurement (in arXiv:1505.05245 and arXiv:2007.11150), r²SCAN put the d states of Zn and Cd 1.6 to 3.2 eV too high.", "Energies are from the Fermi level, and states are counted down to −17 eV. A shell may have gaps between its marks, so its centre is a mean and needn't be a level. Weight in a distant band can pull a mark far out, and the centre too.", "Densities of states are of both spins, and are converged to about 5%, except beside narrow peaks and in dips. Those at the Fermi level are averaged over about 0.1 eV, so beside a steep edge they take in its tail.", "The rest of the states lies in shells that aren't named, such as most elements' outer s, or in no orbital, as between the atoms. Most metals' empty p shells aren't projected on, so their neighbours' counts and shares take in part of that weight.", "The d shell of Sc is wide enough to take in part of the neighbours' states, so its weight in the filled states and at the Fermi level can be too high."], "structure": {"cell": {"a": 3.253, "c": 17.847}, "sites": [["Sc", "1a", 0, 0, 0], ["Sc", "2g", 0, 0, 0.1916], ["Sc", "2g", 0, 0, 0.3866], ["Nb", "1d", 0.5, 0.5, 0.5], ["Zn", "2h", 0.5, 0.5, 0.0957], ["Zn", "2h", 0.5, 0.5, 0.2885]], "relaxed_in": "r²SCAN", "starting_structure": "a calculated one from the Alexandria database"}, "values": {"filled_shells": {"Sc 3d": {"electrons_per_atom": 2.1, "centre_eV": -1.51, "lower_mark_eV": -4.4, "upper_mark_eV": -0.2}, "Nb 4d": {"electrons_per_atom": 4.4, "centre_eV": -1.36, "lower_mark_eV": -2.5, "upper_mark_eV": -0.4}, "Zn 3d": {"electrons_per_atom": 9.9, "centre_eV": -7.26, "lower_mark_eV": -7.4, "upper_mark_eV": -7.1}}, "states_at_the_fermi_level_per_eV_per_atom": 0.81, "mean_states_per_eV_per_atom_in_ranges_from_the_fermi_level": {"−1.5 to 0 eV": 0.8, "−0.3 to 0 eV": 0.7, "0 to 0.3 eV": 0.96, "0 to 1.5 eV": 0.85}, "shares_at_the_fermi_level_percent": {"Sc 3d": 67, "Nb 4d": 13, "Zn 3d": 1, "the rest": 19}, "states_at_the_fermi_level_per_eV_per_atom_of_its_element": {"Sc 3d": 1.08, "Nb 4d": 1.04, "Zn 3d": 0.021}}, "ground_state": {"method": "r²SCAN", "program": "our DFT code", "energy_above_hull_meV_per_atom": 61, "magnetic_order": "none"}, "notes_on_the_results": {"notes": ["Within 1.5 eV of the Fermi level the density of states, per eV and atom and averaged over about 0.1 eV, is highest (1.13) at the upper end of that range. Within 1.5 eV of the Fermi level it is lowest (0.60) at +0.80 eV."]}, "run_times": {"this_property": ["Our DFT code, r²SCAN single point with density of states (10 atoms, 363 k-points, 1,600-point k-mesh for the density of states): 18 s on 16 vCPUs (AMD EPYC)."]}}